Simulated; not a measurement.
{"formula": "Sc6S5", "space_group": "C2/m", "property": "band gap", "method": {"name": "HSE06, without phonons or spin–orbit coupling", "program": "dft", "known_error": "In our tests HSE06 closed several narrow gaps, of up to 0.3 eV, and an optical one of 0.75 eV. A zero can also be false where the real crystal has a lower symmetry."}, "notes": ["The calculation keeps the crystal's symmetry, so it could miss a gap that needs orbitals or charges to order, or atoms to pair."], "values": {"band_gap_eV": 0.0}, "structure": {"cell": {"a": 6.312, "b": 10.92, "c": 6.319, "beta": 109.5}, "sites": [["Sc", "4i", 0.2441, 0, 0.7555], ["Sc", "8j", 0.2467, 0.1697, 0.2488], ["S", "2a", 0, 0, 0], ["S", "4g", 0, 0.3334, 0], ["S", "4h", 0, 0.1663, 0.5]], "relaxed_in": "r²SCAN", "starting_structure": "a calculated one from the Alexandria database"}, "ground_state": {"method": "r²SCAN", "program": "dft", "energy_above_hull_meV_per_atom": 4, "band_gap_eV": 0.0, "magnetic_order": "none"}, "run_times": {"this_property": ["HSE06 single point with band energies (11 atoms, 84 k-points, bands at 14 k-points): 2.9 min on 16 vCPUs (AMD EPYC)."]}}